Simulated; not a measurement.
{"formula": "Hf6IrAl2", "space_group": "P-62m", "property": "plasma frequency and Fermi velocity", "method": {"name": "r²SCAN", "program": "The DFT code and BoltzTraP2 26.3.1", "known_error": "In our tests on 28 metals, its plasma frequencies missed the measured ones by 13% in the median and were mostly too high, most of all in the magnets Fe and FeSn, at 1.7 and 2.6 times the measured."}, "notes": ["BoltzTraP2 interpolated the bands from 132 irreducible k-points. The sums over the Fermi surface are at 300 K, without spin–orbit coupling. The plasma frequency is Drude's, unscreened. All electrons are taken to have one mean free path λ, which isn't calculated. Correlations that make electrons heavier are left out."], "values": {"plasma_frequency_eV": 3.74, "rms_fermi_velocity_1e5_m_per_s": 3.55, "resistivity_times_mean_free_path_1e-16_ohm_m2": 13.6, "lowest_plasma_frequency_eV": 2.17, "highest_plasma_frequency_eV": 5.71, "resistivity_times_mean_free_path_along_best_axis_1e-16_ohm_m2": 6.73, "resistivity_times_mean_free_path_along_worst_axis_1e-16_ohm_m2": 28.0}, "structure": {"cell": {"a": 7.918, "c": 3.325}, "sites": [["Hf", "3f", 0.3973, 0, 0], ["Hf", "3g", 0.7373, 0, 0.5], ["Ir", "1a", 0, 0, 0], ["Al", "2d", "1/3", "2/3", 0.5]], "relaxed_in": "r²SCAN", "starting_structure": "a calculated one from the Alexandria database"}, "ground_state": {"method": "r²SCAN", "program": "dft", "energy_above_hull_meV_per_atom": 12, "magnetic_order": "none"}, "notes_on_the_results": {"notes": ["The plasma frequency is 2.17 eV in the ab plane and 5.71 along c, with a root mean square of 3.74. On their own k-mesh, these sums have 0.85 states per eV and atom at the Fermi level.", "The resistivity times λ is 28.0 × 10⁻¹⁶ Ω m² in the ab plane and 6.73 along c, with a harmonic mean of 13.6."]}, "run_times": {"this_property": ["r²SCAN single point with band energies (9 atoms, 300 k-points, bands at 56 k-points): 26 s on 4 vCPUs (AMD EPYC).", "r²SCAN single point with band energies, 2 runs (9 atoms, 300 k-points): 10 s (bands at 132 k-points) and 28 s (bands at 320 k-points) on 16 vCPUs (AMD EPYC).", "BoltzTraP2, band interpolation and Boltzmann transport, 2 runs (9 atoms, 9 bands): 3 s (132 irreducible k-points) and 4 s (56 irreducible k-points) on 4 vCPUs (AMD EPYC).", "Together these used 12 vCPU-minutes."]}}